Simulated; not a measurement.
{"material": "Al(001) on MoSi₂(001) (molybdenum disilicide structure)", "family": "metal films on silicides and a germanide", "design": {"metal": "Al(001)", "substrate": "MoSi2(001)"}, "interface": "Al(001) on MoSi₂(001) (molybdenum disilicide structure)", "metal_structure": "fcc", "model": "A clean film on a clean face, at 0 K. It is strained to a common cell with at least six of its atoms to a layer, and never to a smaller one or a multiple of that, even where the two lattices match, so it usually meets the face at many different sites. The work of adhesion is the work to part them, or twice the metal's surface energy if that is less. The contact angle follows from it by the Young–Dupré equation.", "method": "r²SCAN+rVV10 with PAW at 450 eV, in the DFT code. The learned potential PET-MAD searched for the face's reconstruction and the film's placing, and DFT relaxed the lowest that it found, with the ceramic's lower half held and the film's outer layers rigid. There is no dipole correction. Each material's crystal and surface energy, and an insulator's band edges, were calculated once beforehand, and aren't among this design's timed runs.", "check_against_measurements": {"summary": "No measurement of wetting was found for these crystals, so the values are unchecked. On insulating oxides and halides, the same method's changes were 0.73 J/m² off, against 0.84 for predicting none.", "properties": {}}, "work_of_adhesion_J_per_m2": 2.39, "work_to_part_J_per_m2": 2.46, "work_to_part_before_sides_relax_J_per_m2": 2.66, "work_to_part_by_PET_MAD_J_per_m2": 1.7, "given_back_as_sides_relax_J_per_m2": {"film": 0.15, "ceramic": 0.05}, "contact_angle_degrees": 0, "metal_surface_energy_J_per_m2": 1.2, "ceramic_surface_energy_mean_of_both_faces_J_per_m2": 2.74, "first_layer_above_highest_ceramic_atom_angstrom": 1.98, "first_layer_to_nearest_ceramic_atom": {"Al–Si": {"least_angstrom": 2.44, "mean_angstrom": 2.51, "film_atoms": 12, "film_atoms_near_the_least": 12, "near_means_within_angstrom": 0.35}, "Al–Mo": {"least_angstrom": 2.89, "mean_angstrom": 3.57, "film_atoms": 12, "film_atoms_near_the_least": 2, "near_means_within_angstrom": 0.35}}, "in_the_top_angstrom_of_a_cell_of_the_bare_face": "1 Si", "area_angstrom2": 92.0, "film_principal_strains": [0.0297, -0.0647], "angle_as_laid_between_film_shortest_in_plane_bond_and_face_shortest_repeat_degrees": 33.7, "k_mesh": [3, 3, 1], "crystals": ["MoSi₂ is indexed in I4/mmm, with a = 3.197 Å, c = 7.811 Å, as DFT relaxed it. It started from the Crystallography Open Database's entry 1010282, which PET-MAD relaxed first."], "structure_relaxed_by_PET_MAD": {"cell_angstrom": [[-9.59, 0.0, 0.0], [-3.197, -9.59, 0.0], [0.0, 0.0, 29.563]], "elements": ["Si", "Si", "Si", "Si", "Si", "Si", "Si", "Si", "Si", "Mo", "Mo", "Mo", "Mo", "Mo", "Mo", "Mo", "Mo", "Mo", "Si", "Si", "Si", "Si", "Si", "Si", "Si", "Si", "Si", "Si", "Si", "Si", "Si", "Si", "Si", "Si", "Si", "Si", "Mo", "Mo", "Mo", "Mo", "Mo", "Mo", "Mo", "Mo", "Mo", "Si", "Si", "Si", "Si", "Si", "Si", "Si", "Si", "Si", "Si", "Si", "Si", "Si", "Si", "Si", "Si", "Si", "Si", "Mo", "Mo", "Mo", "Mo", "Mo", "Mo", "Mo", "Mo", "Mo", "Si", "Si", "Si", "Si", "Si", "Si", "Si", "Si", "Si", "Al", "Al", "Al", "Al", "Al", "Al", "Al", "Al", "Al", "Al", "Al", "Al", "Al", "Al", "Al", "Al", "Al", "Al", "Al", "Al", "Al", "Al", "Al", "Al", "Al", "Al", "Al", "Al", "Al", "Al", "Al", "Al", "Al", "Al", "Al", "Al", "Al", "Al", "Al", "Al", "Al", "Al", "Al", "Al", "Al", "Al", "Al", "Al"], "positions_angstrom": [[-7.992, -4.795, 5.5], [-7.992, -1.598, 5.5], [-4.795, -4.795, 5.5], [-4.795, -1.598, 5.5], [-7.992, -7.992, 5.5], [-1.598, -4.795, 5.5], [-1.598, -1.598, 5.5], [-4.795, -7.992, 5.5], [-11.188, -7.992, 5.5], [-9.59, -6.393, 6.724], [-9.59, -3.196, 6.724], [-6.393, -6.393, 6.724], [-6.393, -3.196, 6.724], [-9.59, -9.59, 6.724], [-3.197, -6.393, 6.724], [-3.197, -3.196, 6.724], [-6.393, -9.59, 6.724], [-3.197, -9.59, 6.724], [-7.992, -4.795, 8.0], [-7.992, -1.598, 8.0], [-4.795, -4.795, 8.0], [-4.795, -1.598, 8.0], [-7.992, -7.992, 8.0], [-11.188, -4.795, 8.0], [-1.598, -1.598, 8.0], [-4.795, -7.992, 8.0], [-11.188, -7.992, 8.0], [-9.59, -6.393, 9.302], [-9.59, -3.196, 9.302], [-6.393, -6.393, 9.302], [-6.393, -3.196, 9.302], [-9.59, -9.59, 9.302], [-3.196, -6.393, 9.302], [-3.196, -3.196, 9.302], [-6.393, -9.59, 9.302], [-12.787, -9.59, 9.302], [-7.992, -4.795, 10.603], [-7.992, -1.598, 10.603], [-4.795, -4.795, 10.603], [-4.795, -1.598, 10.603], [-7.992, -7.992, 10.603], [-1.598, -4.795, 10.603], [-1.598, -1.598, 10.603], [-4.795, -7.992, 10.603], [-11.188, -7.992, 10.603], [-9.592, -6.393, 11.889], [-9.592, -3.194, 11.883], [-6.392, -6.398, 11.89], [-6.392, -3.197, 11.884], [-9.588, -9.589, 11.89], [-3.201, -6.396, 11.887], [-3.198, -3.196, 11.883], [-6.39, -9.586, 11.888], [-12.788, -9.584, 11.891], [-7.994, -4.794, 13.198], [-7.989, -1.6, 13.2], [-4.8, -4.801, 13.189], [-4.791, -1.6, 13.193], [-7.99, -7.993, 13.189], [-11.192, -4.792, 13.191], [-1.592, -1.59, 13.191], [-4.795, -7.991, 13.208], [-11.189, -7.993, 13.188], [-9.604, -6.395, 14.477], [-9.598, -3.195, 14.512], [-6.395, -6.4, 14.457], [-6.387, -3.2, 14.513], [-6.38, 0.002, 14.483], [-3.203, -6.401, 14.442], [-3.198, -3.196, 14.448], [-3.19, 0.011, 14.447], [-9.589, 0.008, 14.46], [-8.003, -4.788, 15.743], [-7.98, -1.605, 15.748], [-4.747, -4.787, 15.741], [-4.796, -1.582, 15.755], [-8.015, -7.95, 15.738], [-11.188, -4.821, 15.754], [-1.642, -1.611, 15.742], [-4.788, -7.992, 15.829], [-11.166, -8.024, 15.732], [-12.556, -8.325, 17.867], [-10.312, -6.748, 17.799], [-8.111, -5.257, 18.174], [-12.901, -12.627, 17.37], [-11.047, -10.795, 18.188], [-8.829, -9.331, 17.756], [-6.598, -7.733, 17.87], [-14.173, -5.981, 17.951], [-11.953, -4.406, 18.095], [-9.462, -12.989, 17.384], [-7.177, -11.665, 18.071], [-14.557, -10.08, 17.981], [-14.366, -8.027, 20.01], [-12.212, -6.44, 19.928], [-10.09, -4.822, 20.0], [-14.849, -12.039, 19.996], [-12.807, -10.384, 20.061], [-10.64, -8.77, 19.931], [-8.483, -7.281, 19.946], [-6.325, -5.667, 20.042], [-4.285, -4.013, 19.994], [-11.164, -12.825, 19.956], [-9.044, -11.235, 19.989], [-6.931, -9.621, 19.918], [-12.495, -8.424, 22.068], [-10.364, -6.825, 22.068], [-8.232, -5.227, 22.068], [-13.028, -12.42, 22.068], [-10.896, -10.821, 22.068], [-8.765, -9.223, 22.068], [-6.634, -7.624, 22.068], [-14.093, -6.026, 22.068], [-11.962, -4.428, 22.068], [-9.298, -13.219, 22.068], [-7.167, -11.62, 22.068], [-14.626, -10.022, 22.068], [-14.36, -8.024, 24.063], [-12.228, -6.426, 24.063], [-10.097, -4.827, 24.063], [-14.892, -12.02, 24.063], [-12.761, -10.422, 24.063], [-10.63, -8.823, 24.063], [-8.499, -7.225, 24.063], [-6.368, -5.626, 24.063], [-4.237, -4.028, 24.063], [-11.163, -12.819, 24.063], [-9.032, -11.221, 24.063], [-6.901, -9.622, 24.063]]}, "structure_relaxed_by_DFT": {"cell_angstrom": [[-9.59, 0.0, 0.0], [-3.197, -9.59, 0.0], [0.0, 0.0, 29.563]], "elements": ["Si", "Si", "Si", "Si", "Si", "Si", "Si", "Si", "Si", "Mo", "Mo", "Mo", "Mo", "Mo", "Mo", "Mo", "Mo", "Mo", "Si", "Si", "Si", "Si", "Si", "Si", "Si", "Si", "Si", "Si", "Si", "Si", "Si", "Si", "Si", "Si", "Si", "Si", "Mo", "Mo", "Mo", "Mo", "Mo", "Mo", "Mo", "Mo", "Mo", "Si", "Si", "Si", "Si", "Si", "Si", "Si", "Si", "Si", "Si", "Si", "Si", "Si", "Si", "Si", "Si", "Si", "Si", "Mo", "Mo", "Mo", "Mo", "Mo", "Mo", "Mo", "Mo", "Mo", "Si", "Si", "Si", "Si", "Si", "Si", "Si", "Si", "Si", "Al", "Al", "Al", "Al", "Al", "Al", "Al", "Al", "Al", "Al", "Al", "Al", "Al", "Al", "Al", "Al", "Al", "Al", "Al", "Al", "Al", "Al", "Al", "Al", "Al", "Al", "Al", "Al", "Al", "Al", "Al", "Al", "Al", "Al", "Al", "Al", "Al", "Al", "Al", "Al", "Al", "Al", "Al", "Al", "Al", "Al", "Al", "Al"], "positions_angstrom": [[-7.992, -4.795, 5.5], [-7.992, -1.598, 5.5], [-4.795, -4.795, 5.5], [-4.795, -1.598, 5.5], [-7.992, -7.992, 5.5], [-1.598, -4.795, 5.5], [-1.598, -1.598, 5.5], [-4.795, -7.992, 5.5], [-11.188, -7.992, 5.5], [-9.59, -6.393, 6.724], [-9.59, -3.196, 6.724], [-6.393, -6.393, 6.724], [-6.393, -3.196, 6.724], [-9.59, -9.59, 6.724], [-3.197, -6.393, 6.724], [-3.197, -3.196, 6.724], [-6.393, -9.59, 6.724], [-3.197, -9.59, 6.724], [-7.992, -4.795, 8.0], [-7.992, -1.598, 8.0], [-4.795, -4.795, 8.0], [-4.795, -1.598, 8.0], [-7.992, -7.992, 8.0], [-11.188, -4.795, 8.0], [-1.598, -1.598, 8.0], [-4.795, -7.992, 8.0], [-11.188, -7.992, 8.0], [-9.59, -6.393, 9.302], [-9.59, -3.196, 9.302], [-6.393, -6.393, 9.302], [-6.393, -3.196, 9.302], [-9.59, -9.59, 9.302], [-3.196, -6.393, 9.302], [-3.196, -3.196, 9.302], [-6.393, -9.59, 9.302], [-12.787, -9.59, 9.302], [-7.992, -4.795, 10.603], [-7.992, -1.598, 10.603], [-4.795, -4.795, 10.603], [-4.795, -1.598, 10.603], [-7.992, -7.992, 10.603], [-1.598, -4.795, 10.603], [-1.598, -1.598, 10.603], [-4.795, -7.992, 10.603], [-11.188, -7.992, 10.603], [-9.592, -6.396, 11.898], [-9.592, -3.198, 11.894], [-6.391, -6.397, 11.902], [-6.392, -3.196, 11.894], [-9.588, -9.588, 11.898], [-3.201, -6.4, 11.899], [-3.197, -3.197, 11.895], [-6.39, -9.584, 11.899], [-12.79, -9.587, 11.902], [-7.99, -4.804, 13.214], [-7.993, -1.593, 13.213], [-4.797, -4.807, 13.209], [-4.78, -1.599, 13.207], [-7.985, -7.992, 13.21], [-11.203, -4.795, 13.208], [-1.598, -1.587, 13.209], [-4.796, -7.993, 13.231], [-11.195, -7.993, 13.207], [-9.609, -6.395, 14.508], [-9.597, -3.2, 14.535], [-6.397, -6.396, 14.484], [-6.388, -3.197, 14.531], [-6.376, -0.002, 14.507], [-3.206, -6.404, 14.469], [-3.198, -3.197, 14.466], [-3.188, 0.008, 14.47], [-9.588, -0.0, 14.486], [-7.998, -4.775, 15.75], [-7.983, -1.619, 15.75], [-4.751, -4.77, 15.739], [-4.809, -1.597, 15.75], [-8.034, -7.94, 15.736], [-11.179, -4.806, 15.754], [-1.642, -1.631, 15.741], [-4.79, -7.997, 15.847], [-11.152, -8.044, 15.724], [-12.518, -8.304, 17.806], [-10.282, -6.683, 17.667], [-8.073, -5.262, 18.135], [-12.917, -12.626, 17.414], [-11.065, -10.777, 18.144], [-8.848, -9.368, 17.662], [-6.621, -7.743, 17.806], [-14.19, -6.001, 17.896], [-11.994, -4.421, 18.04], [-9.434, -12.986, 17.422], [-7.128, -11.639, 18.01], [-14.535, -10.044, 17.92], [-14.362, -8.024, 19.939], [-12.192, -6.443, 19.874], [-10.081, -4.823, 19.908], [-14.838, -12.05, 19.923], [-12.813, -10.386, 20.005], [-10.641, -8.77, 19.88], [-8.493, -7.273, 19.883], [-6.318, -5.667, 19.996], [-4.299, -3.997, 19.92], [-11.164, -12.819, 19.897], [-9.046, -11.229, 19.9], [-6.943, -9.61, 19.87], [-12.497, -8.426, 21.979], [-10.366, -6.827, 21.979], [-8.235, -5.229, 21.979], [-13.03, -12.422, 21.979], [-10.899, -10.823, 21.979], [-8.768, -9.225, 21.979], [-6.637, -7.626, 21.979], [-14.096, -6.028, 21.979], [-11.964, -4.43, 21.979], [-9.301, -13.221, 21.979], [-7.17, -11.622, 21.979], [-14.628, -10.024, 21.979], [-14.362, -8.026, 23.974], [-12.231, -6.428, 23.974], [-10.1, -4.829, 23.974], [-14.895, -12.022, 23.974], [-12.764, -10.424, 23.974], [-10.633, -8.825, 23.974], [-8.502, -7.227, 23.974], [-6.37, -5.628, 23.974], [-4.239, -4.03, 23.974], [-11.165, -12.821, 23.974], [-9.034, -11.223, 23.974], [-6.903, -9.624, 23.974]]}, "work_of_adhesion_is_capped": "The calculated work to part is larger than the metal's own work of cohesion, so the work of adhesion is the latter. The work to part is the interface's, and a margin of under about 0.1 J/m² doesn't settle which would break first.", "run_times": ["search of a film's placings with PET-MAD (129 atoms): 75 s on 16 vCPUs (AMD EPYC).", "r²SCAN+rVV10 relaxation of a slab, 5 runs (48 to 129 atoms): 51 to 228 s each on 16 vCPUs (AMD EPYC, Intel Xeon)."]}